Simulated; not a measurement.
{"what": "The least recoil energy that knocks SiH off a surface, as in sputtering and in the ion step of plasma atomic layer etching", "surface": "Si(100)-(2×1), with one NH₂ and one H on each dimer, and every NH₂ on the same side of the row", "kick": "It's given to the group SiH, led by its Si, along the outward normal.", "series": "Other records change the material, its ending, the modifier, its coverage, the kicked atoms or the angle.", "method": "Born–Oppenheimer molecular dynamics in plane-wave PAW DFT, with r²SCAN in VASP, a cutoff of 400 eV and no dipole correction. It has a shifted 2×2 mesh, Gaussian smearing of 0.08 eV, whose free energy it follows, and the PAW files H, N and Si.", "search": "The kicked atoms are given one common velocity, and the rest start still, at 0 K. Velocity Verlet moves them on VASP's forces, with no thermostat and a time step that keeps each move under about 0.1 Å. As bonds stretch, the electrons are solved again from spin-polarised starts, and a lower state is taken. A trial near the threshold then goes back to about where that state became the lower. The energy that it still gains is added to the outward motion of the kicked atoms and their ligands. A trial ends once the leading atom has turned back, or has come clear, with whatever it carries, by 2.5 Å more than the covalent radii's sum and at least 4 Å, or by 0.8 Å less once it's over the whole slab and pulled by under 0.2 eV/Å. One that does neither in 1.6 ps or 700 steps, or that nears the slab's next image, counts as not leaving. One that is clear counts as leaving if it has energy to spare. That is its kinetic energy along the normal, less the binding that remains and the numerical drift of the total energy, of which a hot molecule, or one with atoms that weren't kicked, is charged only its rise's share. The binding comes from the slab and the fragment calculated apart, each neutral and as it stands. Kicks are tried until one that takes it off and one that doesn't lie within 6%. That assumes that a stronger kick never does less, which can fail where the atom runs into others or can take them with it. Where that seemed likely, a weaker kick was tried too.", "limits": "This is one site and one direction, and counts only the first flight. What leaves is taken to be neutral, and the electrons stay in their lowest state that was found. Their total spin is free to change, which a real flight may be too quick for, and would then cost more. There are no vibrations, which would spread the threshold, and no spin–orbit coupling, which would lower it for a heavy open-shell atom. It isn't the ion energy at which sputtering begins, since an ion passes on only part of its energy, and that has to be turned outwards.", "check_against_measurements": "Three thresholds in r²SCAN were checked against electron-beam damage. A threshold's largest part is the energy to free an atom, which was checked by 24 elements' cohesive energies, without zero-point or spin–orbit terms. In r²SCAN those are a mean of 0.36 eV (6%) off, and the differences between elements 0.51 eV (25%), of which 94% have the right sign. The three thresholds meet the marks that were set beforehand, but those differences miss theirs, of 20%, so a comparison between elemental solids is rough. Si's own cohesive energy is 4.67 eV, 0.2% over its sublimation enthalpy at 298 K (CODATA, 1989). Its bonds to other elements weren't checked.", "slab": "H₂₈N₄Si₅₆, over 118 Å². The slab was cut from the bulk crystal, with 7 atomic layers and an H-capped back. The lowest 2 layers and their H are held. The top's arrangement is the lowest in DFT of several that annealing with the learned potential PET-MAD-S proposed. Its lattice is r²SCAN+rVV10's, from our DFT code. Its free atoms were relaxed in r²SCAN in VASP, to a largest force of 0.03 eV/Å.", "threshold_in_r²SCAN": {"eV": 9.43, "between_eV": [9.191, 9.659], "found": "as the middle of those two kicks, to within 2.5%", "the_Si_leaves_just_above_it_as": "SiH", "ratio_to_the_frozen_removal_energy": 1.34}, "the_kicked_atoms": {"about": "In r²SCAN, before the kick. Bonds are judged by distance, up to 1.25 times the covalent radii's sum, but none is counted between a compound's cations, and only one for an H on a non-metal. Bader's charges scatter by about 0.1 e between like atoms, and divide a bond between the host's own atoms unreliably.", "kicked_mass_Da": 29.1, "depth_of_the_Si_under_the_highest_atom_Å": 2.28, "bonds_to_the_rest_Å": {"Si–Si": [2.35, 2.36, 2.42]}, "bonds_within_the_group_Å": {"Si–H": [1.5]}, "Bader_charges_e": {"the_kicked_Si": 0.56, "the_whole_group": -0.06, "mean_of_the_atoms_that_hold_it": {"Si": 0.31}}, "the_slab's_gap_on_these_k_points_eV": 1.55}, "frozen_removal_energy": {"about": "The energy to take the kicked atoms far away with every atom frozen, theirs and the slab's, as single points on the r²SCAN structure. The slab and the free atoms are each neutral, and each the lowest that a few starting spins led to. The other methods start from r²SCAN's electronic states, and only rVV10 has long-range dispersion. Nothing relaxes, so it's more than a desorption energy.", "eV": {"r²SCAN": 7.04, "r²SCAN+rVV10": 7.21, "PBEsol": 7.05, "RPBE": 6.32, "HSE06": 7.11}, "the_methods": "agree that it costs energy", "spread_eV": 0.89, "spread_%_of_r²SCAN's": 12.6, "moments_in_r²SCAN_μB": {"free SiH": 1, "the slab that is left": 1.0}}, "trials_in_r²SCAN": [{"kick_eV": 9.191, "outcome": "the Si turned back", "after_fs": 145, "steps_calculated": 118, "highest_rise_of_the_group's_centre_Å": 3.66, "gained_by_changes_of_spin_state_eV": 0.05, "drift_of_the_total_energy_%_of_the_kick": 0.1}, {"kick_eV": 9.659, "outcome": "SiH leaves", "after_fs": 131, "steps_calculated": 104, "highest_rise_of_the_group's_centre_Å": 4.51, "kinetic_energy_along_the_normal_eV": 0.38, "binding_that_remains_eV": 0.11, "spare_eV": 0.28, "gained_by_changes_of_spin_state_eV": 0.09, "drift_of_the_total_energy_%_of_the_kick": -0.1}, {"kick_eV": 10.15, "outcome": "SiH leaves", "after_fs": 111, "steps_calculated": 82, "highest_rise_of_the_group's_centre_Å": 4.86, "drift_of_the_total_energy_%_of_the_kick": -0.1}], "the_slowest_flight_that_left": {"about": "In r²SCAN, after the kick of 9.659 eV. The rise, the kinetic energy and the pull are along the normal, for the centre of mass of the kicked atoms with any ligands that hung on them, less any that have broken away. Their moment is that within the PAW spheres, which hold only part of it.", "columns": ["fs", "rise_Å", "kinetic_energy_eV", "the_cell's_potential_energy_eV", "pull_back_eV_per_Å", "moment_μB"], "rows": [[6.85, 0.54, 8.56, 1.09, 3.7, 0.0], [14.22, 1.05, 6.24, 3.29, 4.98, 0.0], [22.77, 1.54, 3.84, 5.42, 4.62, 0.0], [33.27, 2.02, 2.61, 6.37, 1.67, 0.4], [46.27, 2.52, 1.92, 6.75, 1.14, 0.37], [62.04, 3.03, 1.27, 6.82, 1.21, 0.0], [80.19, 3.51, 0.87, 7.64, 0.55, 0.13], [102.65, 4.0, 0.61, 7.7, 0.57, 0.2], [131.22, 4.51, 0.38, 7.69, 0.19, 0.26]], "hardest_pull_eV_per_Å": 5.01, "at_a_rise_of_Å": 1.14, "as_SiH_comes_clear": {"angle_from_the_normal_deg": 46, "kinetic_energy_of_its_sideways_motion_eV": 0.41, "kinetic_energy_of_its_rotation_and_vibration_eV": 0.18, "kinetic_energy_of_the_slab_eV": 0.98, "largest_move_of_an_atom_of_the_slab_Å": 2.24}}, "tests_of_the_method": {"The frozen removal energy in r²SCAN on a Γ-centred 3×3 mesh": {"eV": 7.04, "difference_eV": 0.0, "difference_%": 0.0}}, "structure": {"about": "In Å, with atoms counted from 0.", "cell": [[10.872, 0.0, 0.0], [0.0, 10.872, 0.0], [0.0, 0.0, 25.2]], "symbols": ["Si", "Si", "Si", "Si", "Si", "Si", "Si", "Si", "Si", "Si", "Si", "Si", "Si", "Si", "Si", "Si", "Si", "Si", "Si", "Si", "Si", "Si", "Si", "Si", "Si", "Si", "Si", "Si", "Si", "Si", "Si", "Si", "Si", "Si", "Si", "Si", "Si", "Si", "Si", "Si", "Si", "Si", "Si", "Si", "Si", "Si", "Si", "Si", "Si", "Si", "Si", "Si", "Si", "Si", "Si", "Si", "H", "H", "H", "H", "H", "H", "H", "H", "H", "H", "H", "H", "H", "H", "H", "H", "N", "H", "H", "N", "H", "H", "H", "H", "H", "H", "N", "H", "H", "N", "H", "H"], "positions": [[5.436, 5.436, 2.928], [8.154, 8.154, 2.928], [5.436, 0.0, 2.928], [8.154, 2.718, 2.928], [0.0, 5.436, 2.928], [2.718, 8.154, 2.928], [0.0, 0.0, 2.928], [2.718, 2.718, 2.928], [9.513, 6.795, 4.287], [1.359, 9.513, 4.287], [9.513, 1.359, 4.287], [1.359, 4.077, 4.287], [4.077, 6.795, 4.287], [6.795, 9.513, 4.287], [4.077, 1.359, 4.287], [6.795, 4.077, 4.287], [8.176, 5.413, 5.643], [0.022, 8.131, 5.643], [8.131, 0.023, 5.643], [10.849, 2.74, 5.643], [2.696, 5.459, 5.644], [5.413, 8.176, 5.643], [2.74, 10.849, 5.643], [5.458, 2.696, 5.643], [1.358, 6.795, 7.082], [4.076, 9.512, 7.082], [1.36, 1.359, 6.919], [4.077, 4.077, 6.92], [6.795, 6.795, 6.92], [9.513, 9.512, 6.919], [6.794, 1.359, 7.082], [9.512, 4.077, 7.082], [0.006, 5.429, 8.481], [2.724, 8.147, 8.481], [0.004, 10.868, 8.237], [2.722, 2.715, 8.238], [5.439, 5.433, 8.237], [8.157, 8.151, 8.238], [5.441, 10.864, 8.481], [8.159, 2.711, 8.481], [4.17, 6.729, 9.728], [6.888, 9.447, 9.728], [4.007, 1.428, 9.724], [6.725, 4.145, 9.725], [9.443, 6.863, 9.725], [1.289, 9.581, 9.725], [9.606, 1.293, 9.727], [1.452, 4.011, 9.728], [3.241, 4.953, 10.969], [5.959, 7.672, 10.969], [2.209, 0.505, 10.937], [4.927, 3.223, 10.938], [7.645, 5.941, 10.937], [10.362, 8.66, 10.938], [8.677, 10.39, 10.969], [0.524, 2.235, 10.969], [4.63, 4.63, 2.006], [6.242, 6.242, 2.006], [7.348, 7.348, 2.006], [8.959, 8.959, 2.006], [4.632, 10.068, 2.0], [6.239, 0.804, 2.0], [7.35, 1.914, 2.0], [8.957, 3.522, 2.0], [0.804, 6.239, 2.0], [10.068, 4.632, 2.0], [3.522, 8.957, 2.0], [1.914, 7.35, 2.0], [0.806, 0.806, 2.006], [10.066, 10.066, 2.006], [1.912, 1.912, 2.006], [3.524, 3.524, 2.006], [2.931, 5.445, 12.612], [2.521, 4.74, 13.219], [2.427, 6.318, 12.734], [5.651, 8.163, 12.612], [5.144, 9.035, 12.735], [5.244, 7.457, 13.22], [2.589, 0.128, 12.335], [5.307, 2.845, 12.335], [8.024, 5.564, 12.335], [10.741, 8.282, 12.335], [8.369, 0.014, 12.611], [7.96, 10.183, 13.221], [7.866, 0.888, 12.73], [0.216, 2.725, 12.612], [10.679, 2.018, 13.218], [10.578, 3.595, 12.735]], "held_atoms": [0, 1, 2, 3, 4, 5, 6, 7, 8, 9, 10, 11, 12, 13, 14, 15, 56, 57, 58, 59, 60, 61, 62, 63, 64, 65, 66, 67, 68, 69, 70, 71], "kicked_atoms": [50, 78], "direction_of_the_kick": [0, 0, 1], "moves_of_over_0.2_Å_by_the_end_of_the_trial_at_9.659_eV": {"Si 32": [0.06, -0.11, 0.23], "Si 34": [0.12, 0.11, 0.21], "Si 35": [-0.1, -0.12, 0.22], "Si 39": [0.12, -0.06, 0.22], "Si 42": [-0.19, -0.36, 0.1], "Si 45": [0.34, 0.17, 0.07], "Si 46": [0.14, 0.05, 0.34], "Si 47": [-0.06, -0.17, 0.34], "Si 50": [-0.87, 0.84, 4.53], "Si 51": [-0.14, -0.25, 0.05], "Si 53": [0.25, 0.14, 0.05], "Si 55": [-0.44, 0.4, 0.66], "H 73": [0.3, 0.2, 0.24], "H 78": [0.11, 1.53, 3.78], "H 79": [-0.1, -0.21, 0.05], "H 81": [0.23, 0.1, 0.05], "H 83": [-0.21, -0.13, -0.02], "H 84": [-0.24, -0.14, -0.01], "N 85": [-1.05, 1.09, -0.13], "H 86": [-1.52, 1.63, -0.25], "H 87": [-0.05, 1.03, 0.1]}}, "run_times": ["r²SCAN relaxation in VASP (88 atoms): 232 s on 32 vCPUs (AMD EPYC).", "single point in VASP (r²SCAN), 6 runs (86 to 88 atoms): 109 to 782 s each on 32 vCPUs (AMD EPYC).", "single points of a free atom or molecule in VASP, in several spin states (r²SCAN), 3 runs (2 atoms): 34 to 40 s each on 16 vCPUs (AMD EPYC, Intel Xeon).", "a leg of a r²SCAN trajectory in VASP, 11 runs (88 atoms): 1,031 to 5,061 s each on 32 vCPUs (AMD EPYC, Intel Xeon).", "single points in VASP (r²SCAN, r²SCAN+rVV10, PBEsol, RPBE), 2 runs (86 to 88 atoms): 151 to 645 s each on 32 vCPUs (AMD EPYC).", "single points of a free atom or molecule in VASP, in several spin states (r²SCAN, r²SCAN+rVV10, PBEsol, RPBE) (2 atoms): 73 s on 16 vCPUs (AMD EPYC).", "r²SCAN single point in VASP, with Bader's charges by critic2 (88 atoms): 78 s on 32 vCPUs (AMD EPYC).", "single points in VASP (r²SCAN, HSE06), 2 runs (86 to 88 atoms): 1,052 to 1,393 s each on 32 vCPUs (AMD EPYC).", "single points of a free atom or molecule in VASP, in several spin states (r²SCAN, HSE06) (2 atoms): 57 s on 16 vCPUs (AMD EPYC)."]}